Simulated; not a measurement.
{"formula": "CuFeCr2O7", "space_group": "P1", "property": "band gap", "method": {"name": "HSE06, without phonons or spin–orbit coupling", "program": "dft", "known_error": "In our tests on 44 magnetic insulators of 3d metals, HSE06 missed the measured gap, mostly an edge of absorption, by 0.7 eV on average, and was usually too wide."}, "notes": ["The least direct gap is taken within one spin.", "HSE06 can hold up moments and open a false gap in a compound that is really a metal, as many with one d electron or a mixed valence are.", "Coordinates of k are in the reciprocal axes of the conventional cell.", "The remaining notes are on the crystal's structure and ground state.", "r²SCAN binds monovalent Cu in oxides too weakly against divalent Cu and the metal, by about 0.1 eV for each Cu atom in our test against measurement. So it makes Cu₂O unstable against CuO and Cu, though the real one is stable.", "r²SCAN+U can choose the wrong magnetic order, or give one to a crystal that really has none."], "caution": "The crystal's structure or ground state is in some doubt; see the notes after the results.", "values": {"band_gap_eV": 1.78, "gap_type": "indirect", "valence_top_at": "zone-boundary point k = (0.5, 0, −0.5)", "conduction_bottom_at": "Γ", "least_direct_gap_eV": 1.99, "least_direct_gap_at": "zone-boundary point k = (0.5, 0, 0)", "sizes_of_the_largest_moments_within_atomic_spheres_μB": {"Fe": 3.95, "Cr": 1.5, "Cu": 0.75, "O": 0.18}}, "structure": {"cell": {"a": 4.993, "b": 5.234, "c": 5.271, "alpha": 104.91, "beta": 98.45, "gamma": 99.49}, "sites": [["Cu", "1a", 0, 0, 0], ["Fe", "1a", 0.1008, 0.5935, 0.3609], ["Cr", "1a", 0.4999, 0.4486, 0.8901], ["Cr", "1a", 0.7007, -0.0187, 0.4343], ["O", "1a", 0.2481, 0.3395, 0.0473], ["O", "1a", 0.3629, 0.58, 0.6627], ["O", "1a", 0.35, 0.8715, 0.2829], ["O", "1a", 0.6377, 0.186, 0.7621], ["O", "1a", 0.7875, 0.6945, 0.107], ["O", "1a", 0.8808, 0.2235, 0.3152], ["O", "1a", 0.9219, 0.8282, 0.6168]], "relaxed_in": "r²SCAN+U (U = 2.5 eV on Fe and 1 eV on Cr)", "starting_structure": "a calculated one from the Open Quantum Materials Database"}, "ground_state": {"method": "r²SCAN+U", "program": "dft", "energy_above_hull_meV_per_atom": 90, "band_gap_eV": 0.33, "magnetic_order": "ferrimagnetic"}, "notes_on_the_results": {"notes": ["Both edges belong to the minority spin.", "The remaining notes are on the crystal's structure and ground state.", "The crystal's relaxation moved far from the starting structure."]}, "run_times": {"this_property": ["HSE06 single point with band energies (11 atoms, 60 k-points, bands at 11 k-points, spin-polarised): 58 s on 16 vCPUs (AMD EPYC)."]}}